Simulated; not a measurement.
{"material": "amorphous Ti₃₀Nb₂₇Zr₂₄Si₁₉ oxide", "nominal_atomic_percent": {"Nb": 8.61, "O": 68.1, "Si": 6.06, "Ti": 9.57, "Zr": 7.66}, "how_its_cells_were_made": "The learned potential PET-MAD-S 1.6 cooled 6 melts of about 100 atoms (starting temperature 3400 to 4100 K) at 76 to 90 K/ps, with its pressure corrected to DFT's, to 45% of their starting temperature, and then to 300 K in a few ps. VASP, in r²SCAN+rVV10 without spin, then relaxed each glass's atoms and volume at 0 K. Springs kept the hot anions from pairing. So fast a quench leaves more disorder than a real glass has, and the composition may really crystallise or unmix.", "cell": "Number 3 of 6. One cell's values scatter about the glass's.", "atoms_in_the_cell": {"Nb": 8, "O": 68, "Si": 6, "Ti": 10, "Zr": 8}, "structure": {"method": "A learned potential's quench, last relaxed in r²SCAN+rVV10 by our DFT code.", "cubic_cell_side_angstrom": 10.744, "positions_angstrom": {"Nb": [[8.16, 9.84, 4.23], [1.97, 7.56, 4.9], [2.88, 5.88, 9.12], [2.14, 6.73, 1.68], [9.05, 0.85, 0.17], [10.7, 9.29, 2.35], [5.14, 7.44, 4.78], [2.3, 1.99, 10.11]], "O": [[10.6, 9.97, 8.03], [1.05, 5.99, 5.29], [7.99, 2.84, 9.98], [1.7, 10.37, 2.35], [2.8, 4.48, 7.95], [6.09, 4.47, 8.26], [3.68, 0.85, 3.66], [7.51, 6.42, 9.31], [8.59, 7.96, 7.06], [9.88, 4.98, 10.59], [3.7, 4.03, 2.87], [1.07, 2.45, 3.52], [6.93, 0.82, 4.02], [3.78, 7.38, 1.24], [4.88, 10.54, 5.73], [4.06, 2.97, 10.14], [2.34, 9.75, 8.11], [6.05, 9.08, 10.54], [2.8, 6.25, 3.52], [4.5, 10.41, 1.66], [9.56, 8.7, 4.02], [9.7, 3.11, 7.75], [1.96, 0.19, 10.41], [2.96, 1.84, 1.37], [1.14, 7.93, 3.14], [9.54, 8.12, 1.54], [0.73, 8.39, 6.23], [6.16, 2.94, 5.32], [7.52, 0.69, 1.25], [0.78, 5.05, 2.33], [6.9, 9.41, 2.81], [0.33, 3.57, 5.6], [6.14, 6.99, 7.18], [8.11, 10.45, 6.05], [8.7, 4.77, 5.8], [1.71, 7.29, 8.73], [5.54, 2.24, 2.05], [4.68, 6.44, 9.23], [8.68, 2.11, 5.51], [10.05, 7.89, 9.58], [9.77, 2.53, 0.93], [5.14, 5.51, 5.18], [0.03, 0.8, 5.98], [6.44, 9.5, 7.9], [1.27, 8.15, 0.73], [6.73, 8.5, 5.33], [4.82, 2.16, 7.37], [10.47, 5.46, 7.63], [2.39, 5.48, 0.16], [7.37, 1.64, 7.73], [4.32, 8.6, 3.66], [2.1, 1.89, 8.27], [3.28, 3.59, 5.33], [2.34, 9.67, 5.07], [0.96, 3.21, 10.26], [5.63, 0.73, 9.6], [10.09, 1.39, 9.36], [8.11, 10.53, 9.54], [9.68, 0.26, 3.35], [10.33, 10.33, 0.63], [2.63, 1.08, 6.07], [3.56, 7.4, 5.9], [6.69, 4.3, 3.41], [8.58, 5.38, 1.85], [5.65, 4.6, 0.8], [5.82, 6.75, 3.08], [7.0, 7.09, 1.01], [9.33, 3.33, 3.4]], "Si": [[6.14, 6.04, 8.54], [6.49, 10.14, 9.44], [3.46, 0.1, 5.07], [3.08, 0.42, 2.18], [10.03, 4.28, 6.63], [7.05, 8.32, 6.97]], "Ti": [[4.94, 4.01, 4.37], [1.35, 10.22, 6.74], [6.13, 0.58, 2.38], [10.39, 1.84, 4.38], [9.97, 4.18, 1.79], [4.36, 3.34, 1.3], [3.17, 2.7, 7.02], [6.69, 5.51, 1.97], [9.79, 3.36, 9.67], [7.94, 3.57, 4.67]], "Zr": [[5.49, 8.39, 1.61], [6.13, 2.64, 9.09], [10.37, 7.43, 7.65], [1.07, 9.3, 9.68], [1.74, 4.34, 4.15], [9.33, 0.94, 7.45], [6.36, 1.09, 6.09], [8.81, 6.8, 0.07]]}}, "density": {"method": "The volume that VASP's r²SCAN+rVV10 gave after the learned potential's quench.", "known_error": "It was 4% from the measured density (root mean square) in 45 oxide glasses and dense films.", "g_per_cm3": 4.29}, "thermal_conductivity": {"method": "Calculated by the harmonic theory of Allen and Feldman, in r²SCAN+rVV10 without spin, by our plane-wave PAW DFT code. That relaxed the cell's atoms again at its volume, to 0.003 eV/Å, and found its force constants by perturbation theory, at 500 eV and Γ. They were interpolated to 4×4×4 wavevectors, with the long-ranged forces of the Born charges. A mode's diffusivity sums its couplings to the others by the heat flux, and we gave that sum's delta function a Gaussian's standard deviation of 1.2 meV, which is four spacings of the lower half of the modes. The modes have Bose–Einstein statistics, and the structure is frozen at every temperature. Anharmonicity, the long free paths of sound waves, any electrons' heat and a film's interfaces are left out.", "known_error": "It usually reads low, and it failed its check on films. For about 55 bulk oxide glasses at room temperature, it gave a median 0.8 of the measured value, and 0.65 to 1.1 for eight in ten. About a quarter of those were measured as diffusivities, which we multiplied by our own heat capacities. For 19 oxide and nitride films the median was 0.8 too, but that range was 0.5 to 1.6, and it predicted the changes between one laboratory's films no better than assuming none. In–Zn and In–Ga–Zn oxides read 0.45 to 0.75, and no oxide of Hf or Zr could be checked. Other temperatures are nearly unchecked, and the cold values can be much lower still, as Si₃N₄'s was at 100 K.", "at_300_k_w_per_m_k": 0.944, "along_x_y_and_z_at_300_k_w_per_m_k": [0.904, 0.965, 0.964], "by_temperature_w_per_m_k": {"100 K": 0.454, "150 K": 0.64, "200 K": 0.774, "250 K": 0.872, "300 K": 0.944, "400 K": 1.04, "500 K": 1.09, "600 K": 1.13}}, "dielectric_response": {"method": "Perturbation theory in r²SCAN+rVV10 by our DFT code, on a shifted 2×2×2 mesh, with the ions' part from the harmonic modes at Γ. One soft mode can dominate that part in a cell.", "known_error": "These weren't themselves checked against measurements. In 356 oxide cells both constants were a median 2% above those of a method in VASP, whose static constant erred by about 25% against measured oxides. That one was 1.6 to 1.8 times too high for five of nine films with much La or Zr, and only 0.4 to 0.6 of the four highest measured constants, those of Nb₂O₅, SrTa₂O₆, LaLuO₃ and a bismuth borate.", "electronic_dielectric_constant": 4.52, "static_dielectric_constant": 19.1, "mean_born_charges_e": {"Nb": 5.92, "O": -2.42, "Si": 3.96, "Ti": 4.91, "Zr": 5.5}}, "run_times": ["r²SCAN+rVV10 relaxation, perturbation theory with a field and Allen–Feldman sums in our DFT code (100 atoms): 520 s on 16 vCPUs (AMD EPYC)."]}